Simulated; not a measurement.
{"material": "amorphous Hf₅₅Ta₃₈Si₇ oxide", "family": "amorphous high-κ oxides", "design": {"base": "Hf", "second": "Ta", "second_percent": 38, "third": "Si", "third_percent": 7, "fourth": null, "fourth_percent": 0, "nitrogen": 0}, "nominal_atomic_percent": {"Hf": 17.24, "O": 68.65, "Si": 2.19, "Ta": 11.91}, "method": "One cell of this glass, which learned potentials quenched from the melt and DFT then relaxed. One cell's values scatter about the glass's. Springs kept the hot anions from pairing. So fast a quench leaves more disorder than a real glass has, and the composition may really crystallise or unmix. VASP then calculated the cells in r²SCAN+rVV10 at one k-point, without spin. A cell counts as relaxed if no force is over 0.15 eV/Å. A learned potential proposes how the ions follow a strain or a field, and directions in which it slides are pinned. That can leave one cell's modulus a fifth too high. The moduli are Voigt's averages, an upper bound. Neighbours are counted within 1.32 times the cation's usual distance to its three nearest anions, and their means are over the cations. The mean bond length averages each kind of bond's median. The formation energy is from the elements' crystals and molecules, whose runs had their own cutoff and k-meshes, with no correction. The electrons' responses are plain r²SCAN's. The spectrum is of independent electrons on a finer mesh, with the empty bands raised by HSE06's shift. Tauc's line is fitted where α is 30,000 to 200,000 per cm, and no gap is given where it ends well below the cells' lowest transitions. The index is at 633 nm, from ε∞ in a finite field, with that spectrum's dispersion.", "check_against_measurements": {"summary": "Against measurements on dense films and bulk glasses of oxides and oxynitrides, this method's mean error, and its root-mean-square error in a change, were: density 1% low and 5% (45 cases); Young's modulus 18% low and 21% (29 cases); index 1% high and 3% (34 cases); dielectric constant κ 3% low and 37% (76 cases); Tauc gap 13% low and 23% (31 cases, and 1 with no value). Over amorphous materials of all sorts, they were 1% high and 2% for 50 bond lengths, and 1% high and 13% for 53 coordination numbers. No formation energy or thermal conductivity was compared.", "properties": {"density": {"bar": "met", "least_change_taken_as_resolved": "12%"}, "Young's modulus": {"bar": "missed, with an error in a change of 21% (23% among films), against a bar of 11% and 64% for predicting no change", "least_change_taken_as_resolved": "26%"}, "refractive index": {"bar": "missed, with an error in a change of 4.1% among films, against a bar of 3.5% and 19% for predicting no change", "least_change_taken_as_resolved": "7%"}, "dielectric constant κ": {"bar": "missed, with an error in a change of 37% (45% among films), against a bar of 15% and 90% for predicting no change", "least_change_taken_as_resolved": "57%"}, "Tauc gap": {"bar": "missed, with an error in a change of 23%, against a bar of 9% and 39% for predicting no change", "least_change_taken_as_resolved": "26%"}, "mean bond length": {"bar": "missed, with an error in a change of 2.7% among films, against a bar of 2% and 22% for predicting no change", "least_change_taken_as_resolved": "4%"}, "mean coordination number": {"bar": "missed, with an error in a change of 13% (15% among films), against a bar of 10% and 69% for predicting no change", "least_change_taken_as_resolved": "17%"}}}, "atoms_in_the_cell": {"Hf": 18, "O": 70, "Si": 2, "Ta": 12}, "density_g_per_cm3": 8.577, "youngs_modulus_gpa": 133.843, "mean_coordination": 6.125, "mean_bond_length_angstrom": 2.041, "formation_energy_ev_per_atom": -3.392, "bulk_modulus_gpa": 111.441, "shear_modulus_gpa": 51.485, "failures": [], "structure_from_the_learned_potential": {"cubic_cell_side_angstrom": 10.899, "positions_angstrom": {"Hf": [[7.511, 9.106, 0.15], [3.002, 0.679, 0.342], [1.696, 7.158, 9.809], [6.423, 9.431, 8.172], [8.535, 1.591, 6.661], [5.268, 3.358, 0.871], [0.133, 10.54, 5.597], [3.287, 7.987, 1.865], [6.367, 1.549, 9.203], [5.173, 10.541, 2.79], [1.859, 7.781, 4.778], [8.47, 10.578, 3.231], [4.101, 6.731, 7.379], [8.346, 3.907, 10.358], [5.742, 8.026, 4.839], [5.4, 6.434, 10.589], [9.375, 7.665, 4.588], [7.03, 5.748, 2.355]], "O": [[3.74, 7.61, 5.519], [2.687, 1.389, 6.792], [2.926, 8.343, 8.491], [1.428, 1.964, 0.721], [5.193, 5.932, 8.748], [6.635, 4.857, 0.219], [0.075, 8.429, 5.675], [6.872, 4.744, 6.736], [1.254, 4.788, 1.83], [9.486, 3.603, 6.146], [5.216, 2.769, 8.078], [9.984, 2.854, 10.835], [0.08, 7.077, 3.21], [10.311, 9.639, 3.646], [9.149, 0.615, 4.954], [6.997, 0.404, 7.468], [4.896, 5.358, 1.888], [10.364, 3.815, 3.645], [5.25, 1.75, 2.233], [4.846, 3.967, 4.169], [4.812, 1.928, 5.445], [0.817, 10.445, 0.946], [7.753, 8.826, 4.312], [5.88, 7.944, 6.9], [4.482, 1.803, 10.604], [9.469, 0.946, 2.003], [9.318, 8.754, 1.373], [1.258, 7.728, 0.859], [9.17, 5.082, 1.114], [6.262, 6.348, 4.057], [6.996, 3.662, 2.616], [6.895, 7.316, 1.05], [4.08, 4.948, 6.464], [0.075, 0.787, 9.336], [3.282, 3.326, 1.804], [3.825, 10.001, 1.218], [4.203, 10.241, 7.382], [6.808, 0.669, 3.794], [8.781, 6.063, 3.449], [4.898, 8.477, 2.949], [1.292, 3.657, 6.856], [8.363, 5.276, 8.951], [7.148, 2.625, 5.491], [2.691, 0.063, 9.416], [3.527, 7.212, 0.005], [2.857, 6.481, 3.256], [0.194, 8.42, 9.335], [3.488, 0.507, 3.604], [6.982, 2.462, 10.873], [8.707, 6.747, 6.196], [2.232, 6.021, 8.058], [0.803, 1.33, 4.488], [8.318, 8.976, 8.936], [1.113, 5.325, 10.286], [6.962, 10.149, 1.755], [8.133, 2.519, 8.55], [10.6, 5.528, 7.705], [6.031, 8.203, 9.795], [9.18, 10.668, 10.52], [9.572, 10.43, 7.166], [5.18, 10.055, 4.907], [2.183, 9.892, 5.382], [10.786, 1.626, 6.76], [1.9, 2.894, 9.334], [6.345, 10.586, 9.91], [1.92, 8.908, 3.022], [3.806, 4.459, 10.592], [1.234, 10.334, 7.618], [2.054, 3.754, 4.319], [1.277, 6.009, 5.624]], "Si": [[2.789, 9.924, 8.141], [1.148, 5.3, 7.067]], "Ta": [[3.325, 4.601, 3.202], [0.446, 3.006, 5.108], [0.209, 8.929, 1.91], [8.756, 5.137, 7.122], [2.076, 3.907, 0.117], [10.414, 5.28, 2.486], [10.052, 9.906, 8.904], [10.456, 1.139, 0.442], [3.702, 0.266, 5.429], [1.356, 1.673, 8.04], [6.172, 2.468, 3.824], [5.375, 3.63, 6.471]]}}, "structure_relaxed_by_dft": {"cubic_cell_side_angstrom": 10.829, "positions_angstrom": {"Hf": [[7.472, 9.052, 0.116], [2.998, 0.679, 0.402], [1.667, 7.092, 9.757], [6.368, 9.377, 8.103], [8.475, 1.586, 6.606], [5.264, 3.324, 0.872], [0.113, 10.473, 5.562], [3.288, 7.901, 1.852], [6.281, 1.561, 9.126], [5.16, 10.431, 2.763], [1.835, 7.72, 4.77], [8.429, 10.493, 3.175], [4.067, 6.691, 7.341], [8.297, 3.903, 10.26], [5.726, 7.946, 4.814], [5.369, 6.381, 10.498], [9.318, 7.608, 4.578], [7.002, 5.714, 2.326]], "O": [[3.719, 7.559, 5.497], [2.693, 1.351, 6.759], [2.879, 8.266, 8.42], [1.42, 1.985, 0.745], [5.184, 5.856, 8.667], [6.613, 4.835, 0.237], [0.055, 8.364, 5.685], [6.787, 4.728, 6.665], [1.355, 4.79, 1.886], [9.428, 3.595, 6.077], [5.127, 2.76, 7.985], [9.95, 2.878, 10.733], [0.106, 7.048, 3.225], [10.271, 9.596, 3.664], [9.096, 0.654, 4.887], [6.933, 0.433, 7.416], [4.846, 5.378, 1.871], [10.299, 3.748, 3.552], [5.198, 1.693, 2.208], [4.799, 3.931, 4.129], [4.774, 1.889, 5.357], [0.857, 10.41, 0.943], [7.701, 8.764, 4.28], [5.858, 7.864, 6.862], [4.469, 1.787, 10.506], [9.419, 0.983, 1.999], [9.245, 8.761, 1.454], [1.242, 7.664, 0.877], [9.142, 5.082, 1.077], [6.248, 6.262, 4.054], [6.908, 3.633, 2.546], [6.877, 7.275, 1.021], [3.979, 4.93, 6.383], [0.074, 0.823, 9.266], [3.29, 3.262, 1.778], [3.813, 9.889, 1.19], [4.19, 10.164, 7.354], [6.77, 0.629, 3.774], [8.755, 5.991, 3.438], [4.911, 8.372, 2.918], [1.271, 3.596, 6.835], [8.237, 5.337, 8.914], [7.093, 2.622, 5.443], [2.675, 0.039, 9.408], [3.495, 7.162, 10.809], [2.837, 6.456, 3.288], [0.181, 8.358, 9.303], [3.433, 0.453, 3.536], [6.953, 2.448, 10.787], [8.627, 6.721, 6.184], [2.217, 5.935, 8.045], [0.836, 1.291, 4.449], [8.265, 8.928, 8.873], [1.064, 5.276, 10.276], [6.92, 10.102, 1.714], [8.074, 2.587, 8.464], [10.508, 5.45, 7.715], [5.954, 8.172, 9.712], [9.145, 10.604, 10.452], [9.47, 10.385, 7.097], [5.143, 9.966, 4.87], [2.155, 9.795, 5.374], [10.705, 1.611, 6.695], [1.953, 2.883, 9.283], [6.312, 10.534, 9.845], [1.94, 8.864, 3.02], [3.83, 4.46, 10.52], [1.198, 10.272, 7.595], [2.029, 3.723, 4.32], [1.218, 5.944, 5.606]], "Si": [[2.766, 9.861, 8.113], [1.122, 5.239, 7.055]], "Ta": [[3.262, 4.577, 3.166], [0.409, 2.965, 5.059], [0.249, 8.902, 1.932], [8.657, 5.108, 7.101], [2.102, 3.879, 0.12], [10.371, 5.259, 2.459], [10.01, 9.859, 8.828], [10.405, 1.164, 0.44], [3.656, 0.24, 5.368], [1.353, 1.704, 7.975], [6.128, 2.427, 3.79], [5.29, 3.625, 6.376]]}}, "run_times": ["melt and quench on the learned potential PET-MAD-S 1.6 (with VASP's single points, to correct its pressure), 6 runs (99 to 102 atoms): 3,891 to 9,817 s each on 4 vCPUs (AMD EPYC, Intel Xeon).", "r²SCAN+rVV10 relaxation in VASP, 6 runs (99 to 102 atoms): 421 to 1,571 s each on 16 vCPUs (AMD EPYC, Intel Xeon).", "r²SCAN response to a field in VASP, 4 runs (99 to 102 atoms): 1,094 to 1,932 s each on 16 vCPUs (AMD EPYC, Intel Xeon).", "r²SCAN+rVV10 force constants in VASP, 4 runs (99 to 102 atoms): 773 to 1,303 s each on 16 vCPUs (AMD EPYC, Intel Xeon).", "r²SCAN+rVV10 elastic constants in VASP, 6 runs (99 to 102 atoms): 807 to 1,632 s each on 16 vCPUs (AMD EPYC, Intel Xeon).", "HSE06 levels in VASP, 4 runs (99 to 102 atoms): 200 to 330 s each on 16 vCPUs (AMD EPYC, Intel Xeon).", "r²SCAN optical spectrum in VASP, 4 runs (99 to 102 atoms): 639 to 1,158 s each on 16 vCPUs (AMD EPYC, Intel Xeon)."]}